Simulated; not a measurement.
{"formula": "Bi2O2(SO4)", "space_group": "C2/c", "property": "point defect", "of": {"defect": "F on O's site", "site": ["O", "8f", 0.248, 0.4735, 0.622]}, "method": {"name": "HSE06 supercell at one k-point, with the atoms held where r²SCAN left them after a search in PBEsol, and corrected for its size", "program": "VASP 6.6.1, with our DFT code for the band gap and the permittivities, and pydefect 0.10.1 for the correction", "known_error": "Twenty donors' levels were 0.13 eV from measured ones on average, but the eight deeper than 0.1 eV were 0.3 off and the worst 1.2."}, "notes": ["Only the nearest neighbours are listed, so longer bonds may be left out.", "In such a compound of Bi, HSE06's gap may be too wide as well as too narrow, and the levels' depths err with it.", "The remaining notes are on the crystal's structure and ground state.", "With spin–orbit coupling a gap in r²SCAN is usually too narrow, so it needn't be nearer the real one than the gap without."], "caution": "Some of these results are doubtful; see the notes after them.", "structure": {"cell": {"a": 14.227, "b": 4.229, "c": 8.191, "beta": 106.66}, "sites": [["Bi", "8f", 0.1678, -0.0115, 0.0833], ["S", "4e", 0, 0.4499, 0.25], ["O", "8f", 0.0084, 0.246, 0.4006], ["O", "8f", 0.09, 0.3561, 0.7826], ["O", "8f", 0.248, 0.4735, 0.622]], "relaxed_in": "r²SCAN", "starting_structure": "a calculated one from the Open Quantum Materials Database"}, "values": {"host_band_gap_eV": 4.04, "stable_charges": null, "transition_levels": [{"charges": "+1/-1", "above_valence_band_eV": null, "below_conduction_band_eV": null}]}, "ground_state": {"method": "r²SCAN", "program": "our DFT code", "energy_above_hull_meV_per_atom": 0, "magnetic_order": "none"}, "notes_on_the_results": {"notes": ["Charges from +1 to −1 were calculated, in a supercell of 90 atoms whose images lie 9.5 Å apart. There, at one mean-value k-point, away from Γ, VASP relaxed eleven defect structures with PBEsol, and then, with r²SCAN, the best at each charge that the defect held. A relaxation stops, often at its first step in the second functional, once it is predicted to gain under 4 meV more in the first or 8 meV in the second, and that gain is counted. One that runs out of steps may have up to 50 meV left. The size correction (after Kumagai and Oba) uses a static permittivity of 23 to 59 by axis. Of three sites it is on the one that is lowest at a charge of +1, by 1.29 and 1.42 eV in PBEsol. Its other charges were started only there, and on another site its levels may differ.", "VASP then ran HSE06 on three of the defect's structures and on the perfect cell, with the atoms held. Those are the states that were stable in r²SCAN or might become so, and the hybrid hasn't tested any other charge. The valence-band top is the perfect cell's highest level, moved by r²SCAN's step from its k-point to the true top, and the gap of 4.0 eV is HSE06's by our DFT code. These values leave out spin–orbit coupling, which narrows the ground state's gap by 0.65 eV.", "As the Fermi level rises through the gap, the defect's charge seems to go from +1 to −1. (+1/−1) isn't settled: at a charge of 0, the study in r²SCAN, with self-interaction taken out, traps its electron, and the hybrid binds it less than that study does, and by under 0.6 eV if at all, on a structure from that study. Whatever that state's energy, the charges +1 and −1 cross 3.54 eV above the valence-band top and 0.49 eV below the conduction-band bottom, so the donor level is at least that deep. The charge of −1 may not be stable at all, since the state at a charge of 0 may lie lower.", "Counting from the valence-band top, the study from r²SCAN's energies, in the same gap, has (+1/0) at 3.33 eV; (0/−1) unsettled at 3.90 eV. That study's energy at a charge of 0 isn't plain r²SCAN's, whose self-interaction tends to spread a carrier. The trapped electron's energy is taken from its orbital, as calculated in the same structure without that carrier.", "At a charge of +1, it has 4 Bi at 2.41 to 2.62 Å and 4 O at 2.74 to 2.94 Å, where O had 4 Bi at 2.24 to 2.52 Å and 4 O at 2.74 to 2.97 Å. At a charge of −1, it has 3 Bi at 2.24 to 2.53 Å and 2 O at 2.57 to 2.61 Å, where O had 4 Bi at 2.24 to 2.52 Å (of which 1 Bi is now 2.92 Å away), and lies 0.9 Å off the site.", "With self-interaction taken out, the study in r²SCAN traps an electron 0.70 eV from the conduction-band bottom, at a charge of 0. Methods can differ by half an eV or more on such a carrier, even on one structure.", "These further numbers aren't settled. A state at a charge of 0 isn't counted, since a carrier is bound less than in r²SCAN with its self-interaction taken out. If it is counted, then by HSE06's own states, at +1, 0 and −1, the metastable (+1/0) lies 0.34 eV below the conduction-band bottom.", "The remaining notes are on the crystal's structure and ground state.", "Without spin–orbit coupling, a wide gap in r²SCAN of an oxide of Bi is typically within about 10% of the measured edge of absorption."]}, "run_times": {"this_property": ["Our DFT code, r²SCAN single point (18 atoms, 36 k-points): 14 s on 4 vCPUs (Intel Xeon Platinum 8259CL).", "Our DFT code, HSE06 single point with band energies (18 atoms, 25 k-points, bands at 5 k-points): 57 s on 16 vCPUs (AMD EPYC).", "Our DFT code, r²SCAN single point with band energies (18 atoms, 80 k-points, bands at 4 k-points): 14 s on 4 vCPUs (AMD EPYC).", "Our DFT code, r²SCAN DFPT Γ-point phonons, permittivity and Born charges with their ground state (18 atoms, 36 k-points, further k-points of its own for the field's response): 30 s on 16 vCPUs (AMD EPYC).", "Our DFT code, r²SCAN DFPT Γ-point phonons with their ground state (18 atoms, 144 k-points): 60 s on 16 vCPUs (AMD EPYC).", "pydefect, finite-size charge corrections, 20 runs: 2 to 4 s each on 4 vCPUs, summing to 60 s.", "Its runs, timed or not, include those on the perfect crystal, and the semilocal search for the defect's structures."]}}